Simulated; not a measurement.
{"formula": "Sc3ZrCu2", "space_group": "P4/mmm", "property": "magnetic ground state among collinear orders", "method": {"name": "r²SCAN", "program": "dft", "known_error": "On metals with no moment on V to Ni or in an f shell in our tests, it told rightly whether a magnet has a net moment or is an antiferromagnet in 4 of 7, gave moments to 7 of 18 that have no magnetic order, and made weak magnets' moments several times too large. Its competing phases and elements may have used one too. Put on one zero, their energies agreed within 0.13 meV per atom in nine of ten, but about one magnetic run in fifty ended in another state."}, "notes": ["The moments are spins alone, and a site's is that within a sphere whose radius is about 0.4 of its atom's shortest bond."], "caution": "Some of these results are doubtful; see the notes after them.", "structure": {"cell": {"a": 3.226, "c": 11.093}, "sites": [["Sc", "1a", 0, 0, 0], ["Sc", "2g", 0, 0, 0.2938], ["Zr", "1d", 0.5, 0.5, 0.5], ["Cu", "2h", 0.5, 0.5, 0.1465]], "relaxed_in": "r²SCAN", "starting_structure": "a calculated one from the Alexandria database"}, "values": {"magnetic_order": "antiferromagnetic", "kind_of_order_is_decided_in_this_method": false, "net_moment_μB_per_formula_unit": 0.0, "site_moments_μB": {"Zr": [0.26, -0.26]}, "list_of_orders": [{"order": "the ground state's order (spins opposed in all of the Zr–Zr pairs at 3.23 Å and all at 11.06 Å)", "energy_meV_per_magnetic_atom": -1.9}, {"order": "spins opposed in all of the Zr–Zr pairs at 3.23 Å and none at 11.06 Å", "energy_meV_per_magnetic_atom": -1.2}, {"order": "no moments", "energy_meV_per_magnetic_atom": 0}]}, "ground_state": {"method": "r²SCAN", "program": "dft", "energy_above_hull_meV_per_atom": 31}, "notes_on_the_results": {"notes": ["By their coarse meshes of k-points, the list's energies can be several meV off.", "The magnetic order is undecided, since the lowest states are too close to rank with confidence. The values are for one of them. Spins are opposed in all of the Zr–Zr pairs at 3.23 Å and in none at 4.56 Å. The spins form alternating (111) layers, 2.2 Å apart. DFT often gives a metal weak moments that the real one lacks, so this one's may not be real.", "This is the lowest state found from nine collinear starts. The list's distances and energies, per Zr, are from rougher runs with fewer k-points, on the structure relaxed from parallel spins. With the two compared states relaxed and with the full k-points, this state lies 1.9 meV per Zr below the state without moments."]}}